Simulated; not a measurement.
{"formula": "In2Se5", "space_group": "C2/c", "property": "one free layer's structure and bands, and the energy to peel it off the crystal", "method": {"name": "r²SCAN+rVV10, with HSE06 for the gap that is marked so", "program": "dft", "known_error": "In our tests its exfoliation energies lay within the wide scatter of measurements for three crystals and 35% under the one measurement for a fourth, the gaps of 11 monolayers were on average a fifth narrower than tunnelling spectra give on a substrate (which itself narrows them), and the ionisation energies of three dichalcogenides were within 0.15 eV of the usual values on a substrate, so that with the narrow gaps their affinities came out 0.4 to 0.6 eV too large, while wide-gap BN's ionisation energy was 1.5 eV too small. Those tests were all without HSE06."}, "notes": ["Here k is in the reciprocal vectors of the layer's cell.", "The layer's values leave out spin–orbit coupling.", "The layer was relaxed with about 14 Å of vacuum between its images, keeping its symmetry, and wasn't tested for distortions or unstable vibrations. Its cell is converged to about 0.3% by its stress, with any steps made between relaxations in fixed cells.", "The space group and the ground state are the bulk crystal's, as are the sizes of the errors in the later notes, though their warnings about the method hold for the layer too.", "The remaining notes are on the crystal's structure and ground state.", "The gap in r²SCAN+rVV10 is typically 20 to 30% too narrow, by our tests."], "caution": "Some of these results are doubtful; see the notes after them.", "structure": {"free_layer": {"layer_group_in_its_standard_setting": "c211", "cell": {"a": 4.066, "b": 7.962, "gamma": 104.79}, "columns": ["element", "x", "y", "height_Å"], "atoms": [["In", 0.8866, 0.6282, -1.042], ["In", 0.2584, 0.3718, 1.042], ["Se", 0.9715, 0.9394, -1.835], ["Se", 0.2795, 0.4226, -1.61], ["Se", 0.6383, 0.0, 0.0], ["Se", 0.8569, 0.5774, 1.61], ["Se", 0.0321, 0.0606, 1.835]], "relaxed_in": "r²SCAN+rVV10"}, "bulk_crystal": {"cell": {"a": 15.503, "b": 4.089, "c": 37.131, "beta": 98.78}, "sites": [["In", "8f", 0.0099, 0.1161, 0.4451], ["In", "8f", 0.1338, 0.3857, 0.6152], ["In", "8f", 0.2013, 0.2736, 0.7826], ["Se", "4e", 0, 0.2724, 0.25], ["Se", "8f", 0.0355, 0.1105, 0.1275], ["Se", "8f", 0.0514, 0.3756, 0.7999], ["Se", "8f", 0.0884, 0.3893, 0.5416], ["Se", "8f", 0.1719, 0.0258, 0.4675], ["Se", "8f", 0.1878, 0.3314, 0.9182], ["Se", "8f", 0.1898, 0.2787, 0.7083], ["Se", "8f", 0.2018, 0.025, 0.3679]], "relaxed_in": "r²SCAN+rVV10", "starting_structure": "a guess, made by putting other elements into another crystal's structure, and relaxing or resizing it with learned potentials"}}, "values": {"exfoliation_energy_meV_per_Å2": 20.7, "exfoliation_energy_meV_per_atom": 94, "layer_band_gap_eV": 1.92, "layer_gap_is_direct": false, "layer_least_direct_gap_eV": 2.05, "layer_valence_top_at": "k = (0, 0.5)", "layer_conduction_bottom_at": "Γ", "layer_band_gap_hse06_eV": 2.43, "layer_ionisation_energy_eV": 5.58, "layer_electron_affinity_eV": 3.66, "layer_magnetic_order": "none", "layer_thickness_between_outermost_nuclei_Å": 3.67, "layer_strain_when_freed_percent": {"least": -0.7, "greatest": -0.6}, "layer_spacing_in_the_crystal_Å": 6.12, "shortest_contact_between_layers_Å": 3.39}, "ground_state": {"method": "r²SCAN+rVV10", "program": "dft", "energy_above_hull_meV_per_atom": 21, "magnetic_order": "none"}, "notes_on_the_results": {"notes": ["Where the edges lie is less sure than the gap, since other valleys may come close.", "In HSE06, by the DFT code, at the same positions and without spin–orbit coupling, the layer's gap is 2.43 eV, indirect by 0.10 eV. The crystal's gap in HSE06 is 1.84 eV.", "The shortest contact between the crystal's layers is In–Se, which may be partly a chemical bond, unlike those in the van der Waals crystals of our tests.", "The remaining notes are on the crystal's structure and ground state.", "The crystal's relaxation moved far from the starting structure."]}, "run_times": {"this_property": ["r²SCAN+rVV10 single point, 15 runs (42 atoms, 18 k-points): 20 to 51 s each on 16 vCPUs, summing to 8.6 min.", "r²SCAN+rVV10 single point, 3 runs (7 atoms, 18 k-points, cell with vacuum): 9 to 16 s each on 4 vCPUs (Intel Xeon), summing to 39 s.", "r²SCAN+rVV10 relaxation in a fixed cell, 5 runs (7 atoms, 18 k-points, cell with vacuum): from 7 s (5 steps) to 14 s (6 steps) on 16 vCPUs (Intel Xeon), summing to 53 s.", "r²SCAN+rVV10 relaxation in a fixed cell, 4 runs (7 atoms, 18 k-points, cell with vacuum): from 25 s to 37 s (both of those: 5 steps) on 4 vCPUs (Intel Xeon), summing to 2.2 min.", "r²SCAN+rVV10 single point with band energies (7 atoms, 18 k-points, bands at 64 k-points, cell with vacuum): 13 s on 16 vCPUs (AMD EPYC).", "r²SCAN+rVV10 single point with band energies (7 atoms, 18 k-points, bands at 20 k-points, cell with vacuum): 27 s on 4 vCPUs (Intel Xeon).", "HSE06 single point with band energies, 2 runs: 19 s (7 atoms, 20 k-points, bands at 3 k-points) and 86 s (42 atoms, 12 k-points, bands at 1 k-point) on 32 vCPUs.", "Together these used 3.7 vCPU-hours."]}}